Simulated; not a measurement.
{"formula": "LiSc3Ru2", "space_group": "P4/mmm", "property": "optical response and colour of a metal", "method": {"name": "r²SCAN", "program": "dft", "known_error": "In our tests on 21 metals, its reflectance near 633 nm missed the measured one by 4 percentage points in the median, but by 19 to 28 in copper, TiN and AuAl₂, and in an earlier test by 38 in VN."}, "notes": ["The spectrum is that of independent particles, without local fields or spin–orbit coupling. The free electrons' damping isn't calculated, but taken as 0.1 eV. The transitions between bands are smeared by 0.1 eV, and their lifetimes, which would smooth peaks and dips, are left out.", "A reflectance is a flat surface's at normal incidence, and the colour is that of its mirror reflection in daylight. They and ε are means over polarisations. The film is free-standing and has that mean ε, and the sunlight is AM1.5G. The sphere is far smaller than the wavelength, and a value for a range is a mean over photon energy. The dip is the lowest clear local minimum from 390 to 750 nm, and its place is only rough.", "The lowest plasmon is taken as the first energy at which ε₁ rises through zero with an ε₂ under 2, or under 5 if that zero is sharp. The strongest peak of energy loss can lie far higher. Over 8 eV ε₁ often grazes zero, so the plasmon can be many eV wide, and another zero could have counted. Its energy hasn't been tested against measurement."], "structure": {"cell": {"a": 3.223, "c": 10.838}, "sites": [["Li", "1a", 0, 0, 0], ["Sc", "1d", 0.5, 0.5, 0.5], ["Sc", "2h", 0.5, 0.5, 0.2155], ["Ru", "2g", 0, 0, 0.3467]], "relaxed_in": "r²SCAN", "starting_structure": "a calculated one from the Open Quantum Materials Database"}, "values": {"unscreened_plasma_energy_of_free_electrons_eV": 4.47, "least_unscreened_plasma_energy_over_polarisations_eV": 3.95, "polarisation_of_plasmon_and_onset": "along c", "lowest_plasmon_eV": 11.85, "interband_onset_eV": null, "reflectance_percent": {"450 nm": 43, "550 nm": 45, "633 nm": 51, "650 nm": 51}, "permittivity_at_633_nm": {"ε1": -0.13, "ε2": 16}, "dip_in_reflectance": {"wavelength_nm": 420, "reflectance_percent": 38}, "interband_ε2": {"0.5 eV": 52, "0.75 eV": 16, "1 eV": 12, "1.25 eV": 17, "1.5 eV": 17, "2 eV": 15, "3 eV": 11, "5 eV": 8.7}, "plasmonic_quality_−ε1/ε2_at_633_nm": 0.01, "colour_CIELAB": {"L*": 73, "a*": 4, "b*": 4, "C*": 6}, "sunlight_absorbed_by_an_opaque_piece_percent": 46, "daylight_through_a_10_nm_film_percent": 33, "width_of_hyperbolic_range_eV": 0.0, "absorption_of_a_small_sphere_in_water_um2_per_um3": {"400 to 700 nm": 18, "700 to 1350 nm": 7.6}, "mean_interband_ε2_from_800_to_2500_nm": 19}, "ground_state": {"method": "r²SCAN", "program": "dft", "energy_above_hull_meV_per_atom": 18, "magnetic_order": "none"}, "notes_on_the_results": {"notes": ["The free electrons' plasma energy is 4.47 eV (4.0 across c and 5.4 along c). The plasmon is given for light polarised along c, where the crystal conducts best. That polarisation's ε₁ first rises through zero at 2.41 eV, but with an ε₂ of 7.2 that is too damped to count as a plasmon. The lowest zero that is sharp, or has little loss, is the plasmon at 11.85 eV.", "Up to 8 eV, the mean ε₂ of the transitions between bands has local peaks of 18 at 1.4 eV and 18 at 3.8 eV. For light polarised along c, the ε₂ of the transitions between bands is already over 1 at 0.3 eV, the lowest energy that is looked at, so no onset is given. A clear window, in which it stays under 1 just above the plasmon, is looked for only where the plasmon lies under 5 eV.", "At 633 nm, by axis, ε is 1.9 + 16i across c and −4.1 + 14i along c. Depending on the polarisation, it reflects 49% across c and 54% along c, a contrast of 6 points by the unrounded values.", "The absorption of a small sphere of it in water has no strong, clear peak between 0.5 and 5 eV, but rises to 56 μm² per μm³ by 5 eV. The sphere's plasmon needs ε₁ near −3.5 and a small ε₂.", "From 1.07 eV to 2.41 eV, ε₁ is negative for one polarisation and positive for another, and that is the widest of several such stretches. But to count as hyperbolic it has to be larger in size than ε₂ in both, and no such range is 0.05 eV wide. Within that stretch it comes nearest at 2.28 eV, where ε is 3.8 + 14i across c and −2.1 + 7.8i along c."]}, "run_times": {"this_property": ["r²SCAN single point with independent-particle optics (6 atoms, 512 k-points, 128-point k-mesh for the optics, 94 bands, k·p interpolation between the k-points): 54 s on 4 vCPUs (Intel Xeon)."]}}